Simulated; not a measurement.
{"material": "Fm-3m Co₂FeAl(110) on Pm-3m FeCo(110)", "family": "joints between two conductors", "design": {"substrate": "FeCo", "film": "Co2FeAl", "fit": 1}, "method": "One abrupt interface between two stoichiometric slabs in vacuum, at 0 K, with the film strained to the substrate. Indices are on the axes of each space group's standard setting. Each crystal was relaxed beforehand in r²SCAN+rVV10 in VASP. The learned potential PET-MAD ranked its faces and endings, and with D3 chose the arrangement, and but for magnetic metals and some other magnets set the film's thinning and inner displacements and each slab's far face, which DFT holds as they are. r²SCAN+rVV10 in our DFT code (PAW, 480 eV, dipole correction) relaxed up to 6 Å on each side of the interface, and the same atoms of each slab alone, for up to three pairs of endings. The values are those of the pair with the highest work of separation less the cost of its two cuts, which is the potential's less what the bare slabs gain in DFT.", "check_against_measurements": {"summary": "The works were compared with published values for 30 pairs. The 6 pairs of solid elements, whose values rest on estimated surface energies, were 0.27 J/m² off (root mean square), but the 24 of a metal on a carbide, nitride or boride, mostly measured as liquid drops and then raised by 28% (the median by which the solid metals' calculated surface energies exceed their liquids' measured surface tensions), were 1.3 J/m² too high on average, and their differences hardly beat predicting none (1.15 against 1.26 J/m²). The work functions of 41 faces, nearly all of elements, were 0.31 eV off, and 0.11 eV too low on average. Works between other compounds, and the distance, are unchecked. About a fifth of the library was added after this comparison: most of its magnets, ordered alloys and semimetals, every crystal of over 24 atoms, and those with Pr, Nd or a noble gas.", "properties": {"work of separation": {"bar": "missed, with an error in a change of 1.18 J/m², against a bar of 0.45 and 1.44 for predicting no change", "least_change_taken_as_resolved": "1.45 J/m²"}, "contact potential": {"bar": "missed, with an error in a change of 0.41 eV, against a bar of 0.30 and 0.82 for predicting no change", "least_change_taken_as_resolved": "0.45 eV"}}}, "warnings": ["Nothing tests how far the two crystals would react in time, or whether this interface could be grown. Other faces, endings or oxygen contents can give very different values."], "substrate": {"formula": "FeCo", "space_group": "Pm-3m", "lattice_lengths_A": [2.828, 2.828, 2.828], "face": "(110)", "cells_in_the_ending": 1, "outer_planes_before_relaxing": "FeCo, FeCo at 2.0 Å", "on_the_relaxed_bare_face": "each element's outermost atom lies at a depth of 0.0 Å for Fe and 0.1 Å for Co", "bare_work_function_eV": 5.02}, "film": {"formula": "Co2FeAl", "space_group": "Fm-3m", "lattice_lengths_A": [5.644, 5.644, 5.644], "face": "(110)", "cells_in_the_ending": 1, "outer_planes_before_relaxing": "Co₂FeAl, Co₂FeAl at 2.0 Å", "on_the_relaxed_bare_face": "each element's outermost atom lies at a depth of 0.0 Å for Al, 0.1 Å for Co and 0.1 Å for Fe", "note": "The lattice lengths are the unstrained crystal's, and the bare levels the strained film's.", "bare_work_function_eV": 4.85}, "fit": "1 cell of Co₂FeAl(110) on 2 of FeCo(110), with [1-10] along [1-10], in 22.6 Å² and 48 atoms; the film is strained by +0.2% and +0.2% in the plane and −0.2% along its normal", "values": {"work_of_separation_J_per_m2": 5.35, "shortest_distance_across_A": 2.43, "contact_potential_eV": -0.17}, "standard_errors": {}, "definitions": {"work_of_separation_J_per_m2": "The energy to part the interface into two relaxed slabs, with the film still strained.", "shortest_distance_across_A": "The shortest distance between an atom of the substrate and one of the film.", "contact_potential_eV": "The film's work function less the substrate's, on the bare faces that join."}, "search": ["the learned potential PET-MAD, with D3's dispersion, relaxed 32 placings, and has a work of separation of 5.62 J/m² for this one", "FeCo ends, before relaxing and in one cell of its face, in FeCo, FeCo at 2.0 Å", "Co₂FeAl ends, before relaxing and in one cell of its face, in Co₂FeAl, Co₂FeAl at 2.0 Å", "the potential has no spin, and was given Cr in place of Fe and Ni in place of Co", "in the search, ferromagnetic FeCo kept its bulk's structure throughout", "in the search, ferromagnetic Co₂FeAl kept its bulk's structure throughout"], "other_endings": [], "bonding": "shortest distance across 2.43 Å (Co–Co, the film's atom first); contacts within 1.17 times their covalent radii and 0.7 Å of both atoms' shortest: Co–Co 17.7 per nm² at 2.43 Å, Fe–Fe 8.8 per nm² at 2.51–2.52 Å, Al–Fe 8.8 per nm² at 2.55 Å, Co–Fe 17.7 per nm² at 2.83–2.84 Å, Al–Co 8.8 per nm² at 2.87–2.88 Å, Fe–Co 8.8 per nm² at 2.87–2.88 Å", "structure": {"cell_A": [[0.0, 3.999, 0.0], [-5.656, 0.0, 0.0], [0.0, 0.0, 35.84]], "symbols": "Fe Co Fe Co Fe Co Fe Co Fe Co Fe Co Fe Co Fe Co Fe Co Fe Co Fe Co Fe Co Co Co Fe Al Co Co Fe Al Co Co Fe Al Co Co Fe Al Co Co Fe Al Co Co Fe Al", "substrate_atoms": 24, "positions_from_the_learned_potential_A": [[-2.83, 2.0, 6.97], [-1.41, 0.0, 6.97], [-2.83, 0.0, 8.97], [-1.41, 2.0, 8.97], [-2.83, 2.0, 10.97], [-1.41, 0.0, 10.97], [-2.83, 0.0, 12.97], [-1.41, 2.0, 12.97], [-2.83, 2.0, 14.97], [-1.41, 0.0, 14.97], [-2.83, 0.0, 16.97], [-1.41, 2.0, 16.97], [0.0, 2.0, 6.97], [-4.24, 0.0, 6.97], [0.0, 0.0, 8.97], [-4.24, 2.0, 8.97], [0.0, 2.0, 10.97], [-4.24, 0.0, 10.97], [0.0, 0.0, 12.97], [-4.24, 2.0, 12.97], [0.0, 2.0, 14.97], [-4.24, 0.0, 14.97], [0.0, 0.0, 16.97], [-4.24, 2.0, 16.97], [-2.83, 0.01, 28.87], [-5.65, 0.01, 28.87], [-4.24, 2.01, 28.87], [-1.41, 2.01, 28.87], [-5.65, 2.01, 26.88], [-2.83, 2.01, 26.88], [-1.41, 0.01, 26.88], [-4.24, 0.01, 26.88], [-2.83, 0.01, 24.89], [-5.65, 0.01, 24.89], [-4.24, 2.01, 24.89], [-1.41, 2.01, 24.89], [-5.65, 2.01, 22.9], [-2.83, 2.01, 22.9], [-1.41, 0.01, 22.9], [-4.24, 0.01, 22.9], [-2.83, 0.01, 20.9], [-5.65, 0.01, 20.9], [-4.24, 2.01, 20.9], [-1.41, 2.01, 20.9], [-5.65, 2.01, 18.91], [-2.83, 2.01, 18.91], [-1.41, 0.01, 18.91], [-4.24, 0.01, 18.91]], "relaxed_positions_A": [[-2.83, 2.0, 6.97], [-1.41, 0.0, 6.97], [-2.83, 0.0, 8.97], [-1.41, 2.0, 8.97], [-2.83, 2.0, 10.97], [-1.41, 0.0, 10.97], [-2.83, 0.0, 12.97], [-1.41, 2.0, 12.97], [-2.83, 2.0, 14.98], [-1.41, 0.0, 14.95], [-2.81, 0.0, 16.94], [-1.41, 2.0, 16.96], [0.0, 2.0, 6.97], [-4.24, 0.0, 6.97], [0.0, 0.0, 8.97], [-4.24, 2.0, 8.97], [0.0, 2.0, 10.97], [-4.24, 0.0, 10.97], [0.0, 0.0, 12.97], [-4.24, 2.0, 12.97], [0.0, 2.0, 14.98], [-4.24, 0.0, 14.96], [-0.02, 0.0, 16.94], [-4.24, 2.0, 16.99], [-2.83, -0.0, 28.98], [-5.66, -0.0, 28.98], [-4.24, 1.99, 28.98], [-1.41, 1.99, 28.98], [-5.66, 1.99, 26.99], [-2.83, 1.99, 26.99], [-1.41, -0.0, 26.99], [-4.24, -0.0, 26.99], [-2.83, -0.0, 25.0], [-5.66, -0.0, 25.0], [-4.24, 1.99, 25.0], [-1.41, 1.99, 25.0], [-5.65, 1.99, 23.0], [-2.83, 1.99, 23.0], [-1.41, -0.01, 23.0], [-4.24, -0.01, 23.01], [-2.83, -0.01, 21.0], [-5.66, -0.01, 21.0], [-4.24, 1.99, 21.0], [-1.41, 1.99, 21.01], [-5.68, 1.99, 18.95], [-2.8, 1.99, 18.95], [-1.41, -0.0, 19.03], [-4.24, -0.01, 19.05]], "largest_force_eV_per_A": 0.029}, "run_times": ["structure search with the learned potential PET-MAD and D3 (48 atoms): 61 s on 16 vCPUs (Intel Xeon).", "r²SCAN+rVV10 relaxation of a slab in our DFT code, 3 runs (24 to 48 atoms): 53 to 287 s each on 16 vCPUs (AMD EPYC).", "r²SCAN+rVV10 single point of a slab in our DFT code, 3 runs (24 to 48 atoms): 19 to 275 s each on 16 vCPUs (AMD EPYC)."]}